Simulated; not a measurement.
{"title": "Selective deposition: binding and first reactions of MoO₂Cl₂ [dichlorodioxomolybdenum] on chlorinated monoclinic HfO₂(-111), with 2.3 terminal Cl and 6.9 bridging Cl per nm²", "notation": "A star marks what is bound to the surface.", "series": [{"series": "Selective deposition: MoO₂Cl₂ [dichlorodioxomolybdenum] on each surface", "what_changes": "the surface"}, {"series": "Selective deposition: each precursor on chlorinated monoclinic HfO₂(-111), with 2.3 terminal Cl and 6.9 bridging Cl per nm²", "what_changes": "the precursor"}], "method": {"slab": "The slab was cut from the bulk crystal, with 3 trilayers, of which the lowest is held. Some of the top layer's O were each exchanged for two Cl, at places that were sought with the learned potential PET-MAD and ranked in r²SCAN+rVV10. Its back has the same ending, which is held too. For this record DFT relaxed all but the 42 held atoms of the slab's 120 (Hf₃₆O₆₀Cl₂₄), in a periodic cell of 11.87 by 12.09 Å at 114° (1.31 nm²) that is 30 Å high.", "dft": "Plane-wave PAW DFT, with a cutoff of 540 eV (around which the plane waves fade out), the Γ point alone, Gaussian smearing of 0.01 eV and a dipole correction. Each gas is one molecule in a box, at the same cutoff. Structures were converged on r²SCAN+rVV10's own forces, to 0.03 eV/Å unless a doubt says otherwise, by our optimiser, in which a learned potential only chooses the next point. Each energy is then a single point with a search for lower electronic states, magnetic ones included. The values in HSE06-D3(BJ), optB88-vdW, rev-vdW-DF2 and ωB97M-V are such single points on r²SCAN+rVV10's structures, and not those methods' own minima or saddles.", "search_for_poses": "Poses of the whole molecule were proposed by the learned potential PET-MAD-S 1.6.0 and another learned potential, from 208 starts and by brief heating. DFT relaxed 6 of the lowest. The bound state is the lowest that stayed whole, of those and of the reactions' own starts, and a lower one may exist.", "search_for_reactions": "The sorts of reaction were chosen by rule, from the molecule's groups and the face's sites. Each was searched with the potential PET-MAD (PET-MAD-S 1.6, learned from r²SCAN without spin), with D3(BJ) added, from many docked starts at a few sites of each kind and from the lowest poses, by climbing from half-made bonds and by driving them. A second search with a learned potential proposed further paths. DFT followed the likeliest paths of the likeliest sorts, going by their tops and by how firmly their products are held. A product is its own path's, and a lower one may lie at another site. A saddle has a negative curvature in DFT, and was followed down on both sides. No barrier was searched for between the gas, the bound state and a path's own start. A lower path, or another reaction altogether, may exist.", "warnings": "The optimiser's points go through the program's interface for dynamics, which can warn of a trajectory's energy whenever the search jumps to an unrelated structure. A real change of electronic state at a given structure shows against its single point, and is then listed as a doubt.", "states": "All of these are r²SCAN+rVV10's, unless a key names another method. An atom's number is its place in the cell, and a bonded neighbour is any atom within about 1.3 times the sum of the covalent radii, which at a saddle can be a mere contact. Energies count from the surface before the step, with any arriving gas far away. An imaginary wavenumber is from DFT's curvature along a direction that the optimiser's model gave, so its size is a lower limit. A slab's gap and edges are those of the whole thin slab at its k-points, surface states and underside included, so they aren't the material's own. Where a molecule has no bound empty level, its LUMO is a state of its box. The dipole is the whole cell's, and is positive where its positive end is on top. Lists of vibrations hold the other atoms still, and so can give a smaller imaginary one. Positions are those of the molecule and the atoms that hold it, with the vacuum along +z."}, "known_errors": ["This method's transition states missed our check against measurements: r²SCAN+rVV10 put 18 of 19, mostly of small molecules on silicon and metals, lower against the gas than experiments do, and was off by 0.38 eV on average (76% of their mean size, or 3.7 decades in a rate at 250 °C), and rev-vdW-DF2 by 0.30 eV (59%). A second check judged r²SCAN+rVV10's mean errors by pass marks that we fixed beforehand. Its measurements are mostly of small molecules, and its desorptions mostly of weakly bound ones, near 200 K. The 55 free-energy barriers to desorption from metals were 22% off, mostly too high, which passes, but is no better than guessing one value for all (rev-vdW-DF2 was 30% off, mostly too low, and misses). Without Au and Ag r²SCAN+rVV10's error is 32%, which would miss. The 31 on bare oxides and graphite were 18% off, which passes (rev-vdW-DF2 was 29% off, and misses). The 20 prefactors of desorption were 1.5 decades off, mostly too high, which only just passes, but is no better than guessing one value for all. The 16 free-energy barriers to a first reaction on metals were 26% off, mostly too low, which misses (rev-vdW-DF2 was 26% off, mostly too low, and misses). The 14 free-energy barriers to a layer's decomposition on metals were 51% off, mostly too high, which misses, and is no better than guessing one value for all (rev-vdW-DF2 was 50% off, and misses). The worst was four times too high, in a perfect layer that left its fragments no free site, and 3 more layers gave no value. The 10 chances that a precursor reacts at a collision were 4.2 decades off, too high in 8, which misses, and is no better than guessing one value for all (rev-vdW-DF2 was 4.0 decades off, too high in 8, and misses). About half of those references are our estimates from the dose that saturates a face, whereas the calculation is for its best site. The 12 chances that H₂ or CH₄ reacts at a collision with a metal were 1.6 decades off, too high in 12, which passes (rev-vdW-DF2 was 1.0 decades off, too high in 10, and passes). The 43 full layers' densities were 27% off, which misses. On metals the outcome was right for 42 of 43 molecules that react on heating, and 18 of 27 that leave whole, which misses. Another 5 of its slowest cases hadn't ended. No rate was checked for a precursor of Mo, Ru or Hf, on a native oxide, or for any precursor on a layer.", "In r²SCAN+rVV10, 39 bound states moved by 0.02 eV on average (1% of the binding), and by 0.2 eV at most. The tops of 34 fastest reactions moved by 0.11 eV (11% of the barrier): four were lower by 0.1 to 0.5 eV, and three were higher, the worst by 0.8 and 1.2 eV. Once a slower reaction's top fell by 0.5 eV, which made it the fastest. Both searches share their potentials and their rules for sites, so they can miss the same path.", "Outside the rates, energies are electronic ones, extrapolated to no smearing, with no zero-point, thermal or entropy terms and no spin–orbit coupling. They hold for this slab and coverage, and the slab's size wasn't varied for this case.", "The face is one ideal slab, without steps, defects or impurities other than any that its description names, and it carries one such molecule in each cell.", "These are calculated steps on ideal slabs, and no forecast of whether or where a film grows, even where the methods agree. A rule that we built on such steps called 22 of 50 published cases of selective deposition rightly (44%), where always saying “no selectivity” gets 25."], "doubts": ["Its Cl are crowded, as close as about 3 Å, so taking one off also releases strain."], "binding": {"value": {"quantity": "adsorption energy, which is negative where it binds. With its sign turned it's the barrier to desorption, if none lies in the way of adsorption", "eV": {"r²SCAN+rVV10": -0.47, "HSE06-D3(BJ)": -0.66, "optB88-vdW": -0.53, "rev-vdW-DF2": -0.38, "ωB97M-V": -0.52}, "agreement": "The slab's 5 methods with dispersion agree on the sign, and span 0.28 eV, or 60% of r²SCAN+rVV10's value."}, "relaxed_poses_above_the_lowest_in_r²SCAN+rVV10_eV": "0.00, 0.00, 0.00, 0.00 (it reacted), 0.03 (it reacted), 0.05. These are the relaxations' own energies, before any search for a lower magnetic state.", "held_by": "no bond or hydrogen bond, going by distances", "shortest_distances_Å": {"its Mo to the face's Cl": 3.36}, "states": {"the surface alone": {"bonded_neighbours_Å": {"Cl111": "Hf96 2.50, Hf106 2.68, Hf100 2.73", "Cl118": "Hf100 2.42"}, "bader_charges_e": {"Cl111": -0.67, "Cl118": -0.67}, "gap_eV": {"r²SCAN+rVV10": 3.65, "HSE06-D3(BJ)": 4.64}, "band_edges_from_the_vacuum_eV": {"r²SCAN+rVV10": {"highest_filled": -7.85, "lowest_empty": -4.2}, "HSE06-D3(BJ)": {"highest_filled": -8.45, "lowest_empty": -3.81}}, "dipole_e_Å": -0.02}, "the free molecule": {"bonded_neighbours_Å": {"Mo121": "O123 1.68, O122 1.68, Cl125 2.25, Cl124 2.25", "O123": "Mo121 1.68"}, "bader_charges_e": {"Mo121": 2.46, "O123": -0.75}, "homo_lumo_gap_eV": {"r²SCAN+rVV10": 4.18, "HSE06-D3(BJ)": 5.28}}, "the bound molecule": {"bonded_neighbours_Å": {"Cl111": "Hf96 2.48, Hf106 2.68, Hf100 2.71", "Cl118": "Hf100 2.45", "Mo121": "O122 1.67, O123 1.68, Cl125 2.25, Cl124 2.25", "O123": "Mo121 1.68"}, "bader_charges_e": {"Cl111": -0.66, "Cl118": -0.69, "Mo121": 2.47, "O123": -0.8, "sum over the atoms from the gas": -0.01}, "gap_eV": {"r²SCAN+rVV10": 3.39, "HSE06-D3(BJ)": 4.27}, "dipole_e_Å": -0.08}}, "vibrations": {"method": "r²SCAN+rVV10, harmonic, with imaginary wavenumbers written as negative", "moving_atoms": "Cl2MoO2", "zero_point_energy_less_the_reactants_eV": 0.02, "wavenumbers_per_cm": [1031, 990, 453, 431, 349, 254, 219, 178, 118, 73, 65, 38, 36, 19, 14]}, "positions_Å": "Hf96 2.80 13.06 14.56; Hf100 -0.44 14.39 14.97; Hf106 -0.69 10.80 15.16; Cl111 1.05 12.52 16.24; Cl118 -1.18 14.71 17.28; Mo121 -0.46 12.78 19.94; O122 -0.10 11.86 21.29; O123 -0.49 11.69 18.66; Cl124 1.27 14.22 19.71; Cl125 -2.50 13.66 20.32"}, "reactions": [{"sort": "insertion of its Mo=O into the face's bond to Cl", "equation": "Cl* + MoO₂Cl₂ → MoO₂Cl₃*, bound by one of its O in the place of that Cl", "reacting_bonds": {"where_the_path's_search_began": "at a Cl atom bonded to one Hf", "bonds_to_form": ["Mo121–Cl118", "O123–Hf100"], "bonds_to_break": ["Cl118–Hf100"]}, "outcome": "One saddle was found on the path.", "values": [{"quantity": "barrier, from the bound molecule to the highest saddle", "eV": {"r²SCAN+rVV10": 0.61, "HSE06-D3(BJ)": 0.61, "optB88-vdW": 0.66, "rev-vdW-DF2": 0.66, "ωB97M-V": 0.65}, "agreement": "The slab's 5 methods with dispersion span 0.05 eV, or 8% of r²SCAN+rVV10's value."}, {"quantity": "energy of the highest saddle, from the reactants apart", "eV": {"r²SCAN+rVV10": 0.13, "HSE06-D3(BJ)": -0.05, "optB88-vdW": 0.14, "rev-vdW-DF2": 0.28, "ωB97M-V": 0.13}, "agreement": "The slab's 5 methods with dispersion disagree on the sign, and span 0.33 eV, or 254% of r²SCAN+rVV10's value."}, {"quantity": "reaction energy with all the products on the surface, from the reactants apart", "eV": {"r²SCAN+rVV10": -0.45, "HSE06-D3(BJ)": -0.6, "optB88-vdW": -0.51, "rev-vdW-DF2": -0.34, "ωB97M-V": -0.32}, "agreement": "The slab's 5 methods with dispersion agree on the sign, and span 0.28 eV, or 62% of r²SCAN+rVV10's value."}], "notes": ["Where two minima follow each other on the path, the saddle between them wasn't located. They can differ in conformation or in bonding.", "In the potential, 2 of the 27 paths that were found reached the product with no saddle."], "states": [{"state": "the path's start", "is": "a minimum", "energy_eV": -0.04, "lengths_Å": {"Mo121–Cl118": 5.93, "O123–Hf100": 7.11, "Cl118–Hf100": 2.42}}, {"state": "intermediate 1", "is": "a minimum", "energy_eV": -0.43, "lengths_Å": {"Mo121–Cl118": 3.62, "O123–Hf100": 4.67, "Cl118–Hf100": 2.44}, "bonded_neighbours_Å": {"Hf100": "O97 1.98, O103 2.03, O91 2.06, O76 2.16, O86 2.31, Cl118 2.44, Cl111 2.71", "Cl118": "Hf100 2.44", "Mo121": "O123 1.68, O122 1.68, Cl124 2.24, Cl125 2.25", "O123": "Mo121 1.68"}, "bader_charges_e": {"Hf100": 2.66, "Cl118": -0.68, "Mo121": 2.46, "O123": -0.75, "sum over the atoms from the gas": -0.01}, "gap_eV": {"r²SCAN+rVV10": 3.04, "HSE06-D3(BJ)": 3.91}, "dipole_e_Å": 0.22}, {"state": "the saddle", "is": "a saddle", "energy_eV": 0.13, "lengths_Å": {"Mo121–Cl118": 2.75, "O123–Hf100": 2.85, "Cl118–Hf100": 2.62}, "angles_deg": {"Hf100–Cl118–Mo121": 99, "Cl118–Hf100–O123": 60}, "imaginary_wavenumber_per_cm": 64, "bonded_neighbours_Å": {"Hf100": "O97 1.97, O103 2.02, O91 2.05, O76 2.14, O86 2.32, Cl118 2.62, Cl111 2.71", "Cl118": "Hf100 2.62, Mo121 2.75", "Mo121": "O122 1.68, O123 1.71, Cl124 2.25, Cl125 2.28, Cl118 2.75", "O123": "Mo121 1.71"}, "bader_charges_e": {"Hf100": 2.69, "Cl118": -0.67, "Mo121": 2.48, "O123": -0.87, "sum over the atoms from the gas": -0.1}, "gap_eV": {"r²SCAN+rVV10": 2.95, "HSE06-D3(BJ)": 3.84}, "dipole_e_Å": -0.02}, {"state": "the path's end", "is": "a minimum", "energy_eV": -0.45, "lengths_Å": {"Mo121–Cl118": 2.3, "O123–Hf100": 2.07, "Cl118–Hf100": 4.71}, "bonded_neighbours_Å": {"Hf100": "O97 1.97, O103 2.04, O91 2.06, O123 2.07, O76 2.19, O86 2.32, Cl111 2.74", "Cl118": "Mo121 2.30", "Mo121": "O122 1.66, O123 1.84, Cl118 2.30, Cl124 2.31, Cl125 2.33", "O123": "Mo121 1.84, Hf100 2.07"}, "bader_charges_e": {"Hf100": 2.71, "Cl118": -0.49, "Mo121": 2.52, "O123": -1.1, "sum over the atoms from the gas": -0.26}, "gap_eV": {"r²SCAN+rVV10": 1.89, "HSE06-D3(BJ)": 2.78}, "dipole_e_Å": -0.37}], "vibrations_at_its_top": {"method": "r²SCAN+rVV10, harmonic, with imaginary wavenumbers written as negative", "moving_atoms": "Cl3MoO2", "zero_point_energy_less_the_reactants_eV": 0.02, "wavenumbers_per_cm": [1009, 944, 438, 422, 356, 307, 259, 216, 203, 183, 149, 128, 125, 93, 45, 27, 24, -49]}, "positions_Å": {"the saddle": "O76 4.53 2.88 12.91; O86 2.39 3.68 14.13; O91 6.48 3.75 14.55; O97 4.14 5.28 14.95; Hf100 4.52 3.35 15.00; O103 3.49 1.61 15.04; Cl111 5.96 1.39 16.21; Cl118 3.01 3.53 17.14; Mo121 4.98 3.40 19.05; O122 4.56 1.77 19.05; O123 5.70 3.78 17.56; Cl124 6.68 3.53 20.51; Cl125 3.56 4.85 20.08", "the path's end": "O76 4.49 2.81 12.90; O86 2.37 3.67 14.17; O91 6.47 3.73 14.51; O97 4.09 5.29 14.84; Hf100 4.51 3.37 15.02; O103 3.43 1.65 15.24; Cl111 6.01 1.43 16.24; Cl118 1.91 4.13 18.88; Mo121 4.01 3.18 18.80; O122 3.76 1.53 18.73; O123 4.18 3.66 17.04; Cl124 6.29 3.41 19.03; Cl125 4.01 3.61 21.09"}}], "rates": {"about": "Rates are by transition-state theory, from each named method's energies on r²SCAN+rVV10's structures, with a value for each temperature. The spread is the range of the methods' logarithms. rev-vdW-DF2 and optB88-vdW are close kin, so their agreement shows little. Gases are ideal, with their translation, rigid rotation, symmetry number and spin. Calculated vibrations are r²SCAN+rVV10's harmonic ones, of the whole molecule and of the surface's light atoms that it engages. A small imaginary one counts as real, and any under 50 cm⁻¹ is raised to that. Every site is taken to cover 0.2 nm², to match the calculated one, to ignore its neighbours and to trap each molecule that strikes it while it's empty. Desorption follows from that by detailed balance. “At once” marks a constant over kT/h, about 10¹³ s⁻¹, where this theory fails and no spread is given. A reaction's rate is how fast an unreacted site is converted for good, if that were its only reaction. A product can fall back until its by-product leaves, or until a further step uses it up, which is assumed to take a second. Only the time that a site spends unreacted is counted, so a rate can exceed that step's. The rate includes the wait for a molecule, so it can't exceed the collisions, and methods that all reach that limit may still differ on the barrier. Tunnelling, other conformers and a weakly bound molecule's free gliding are left out, so the spread isn't the whole error. These are single steps on an ideal face, and not rates of growth.", "celsius": [150, 250, 350, 450], "gas_pressure_Pa": 10, "log10_collisions_with_a_site_per_second": [4.3, 4.2, 4.2, 4.1], "the_whole_molecule": {"vibrations": "calculated", "entropy_of_adsorption_J_per_mol_K_at_250_C_and_1_bar": -164, "desorption": {"log10_rate_constant_per_second": {"r²SCAN+rVV10": [12.2, "at once", "at once", "at once"], "rev-vdW-DF2": ["at once", "at once", "at once", "at once"], "optB88-vdW": [11.6, 12.5, "at once", "at once"], "HSE06-D3(BJ)": [10.0, 11.3, 12.1, 12.7], "ωB97M-V": [11.6, 12.6, "at once", "at once"]}}, "log10_share_of_sites_taken_if_it_did_not_react": {"r²SCAN+rVV10": [-7.9, -8.8, -9.4, -9.8], "rev-vdW-DF2": [-9.1, -9.8, -10.2, -10.5], "optB88-vdW": [-7.3, -8.3, -9.0, -9.5], "HSE06-D3(BJ)": [-5.7, -7.0, -7.9, -8.5], "ωB97M-V": [-7.4, -8.4, -9.0, -9.5], "spread": [3.4, 2.8, 2.3, 2.0]}}, "reactions": [{"equation": "Cl* + MoO₂Cl₂ → MoO₂Cl₃*, bound by one of its O in the place of that Cl", "note": "By r²SCAN+rVV10 at 150 °C its product mostly falls back, so its rate rests on the assumed further step, and would be higher if that is quicker.", "vibrations": "calculated", "over_its_transition_state_from_the_bound_molecule": {"log10_prefactor_per_second_at_250_C": 11.4, "arrhenius_activation_energy_eV_at_250_C": {"r²SCAN+rVV10": 0.61, "rev-vdW-DF2": 0.65, "optB88-vdW": 0.66, "HSE06-D3(BJ)": 0.61, "ωB97M-V": 0.65}, "log10_rate_constant_per_second": {"r²SCAN+rVV10": [4.2, 5.6, 6.5, 7.2], "rev-vdW-DF2": [3.6, 5.1, 6.1, 6.9], "optB88-vdW": [3.5, 5.1, 6.1, 6.8], "HSE06-D3(BJ)": [4.2, 5.6, 6.5, 7.2], "ωB97M-V": [3.7, 5.2, 6.2, 6.9], "spread": [0.7, 0.5, 0.4, 0.4]}}, "log10_reverse_rate_constant_per_second": {"r²SCAN+rVV10": [5.3, 6.6, 7.5, 8.2], "rev-vdW-DF2": [4.9, 6.3, 7.3, 8.0], "optB88-vdW": [4.5, 6.0, 7.0, 7.7], "HSE06-D3(BJ)": [5.6, 6.9, 7.8, 8.4], "ωB97M-V": [6.8, 7.9, 8.6, 9.1], "spread": [2.3, 1.9, 1.6, 1.4]}, "log10_rate_of_first_reaching_its_product_per_site_per_second": {"r²SCAN+rVV10": [-3.7, -3.2, -2.9, -2.6], "rev-vdW-DF2": [-5.4, -4.6, -4.1, -3.6], "optB88-vdW": [-3.8, -3.3, -2.9, -2.6], "HSE06-D3(BJ)": [-1.5, -1.5, -1.4, -1.3], "ωB97M-V": [-3.7, -3.2, -2.9, -2.6], "spread": [3.9, 3.1, 2.7, 2.3]}, "log10_rate_per_site_per_second": {"r²SCAN+rVV10": [-9.0, -9.9, -10.4, -10.8], "rev-vdW-DF2": [-10.4, -11.0, -11.3, -11.6], "optB88-vdW": [-8.3, -9.3, -9.9, -10.4], "HSE06-D3(BJ)": [-7.2, -8.4, -9.2, -9.7], "ωB97M-V": [-10.5, -11.1, -11.4, -11.7], "spread": [3.3, 2.7, 2.2, 2.0]}}]}, "run_times": ["placing of the adsorbate's starts, by geometry alone: 4 s on 4 vCPUs (AMD EPYC).", "relaxations with a learned potential, and not DFT, 2 runs (125 atoms): 2 to 24 s each on one shared H100.", "anneals by molecular dynamics, and relaxations with a learned potential, and not DFT, 2 runs (125 atoms): 35 to 63 s each on one shared H100.", "search for poses with the learned potential PET-MAD-S 1.6.0 and D3 (125 atoms): 1,479 s on 16 vCPUs (AMD EPYC).", "r²SCAN+rVV10 relaxation, with the learned potential PET-MAD choosing the steps, 11 runs (120 to 125 atoms): 68 to 552 s each on 16 vCPUs (AMD EPYC, Intel Xeon).", "r²SCAN+rVV10 single point, with a search for lower electronic states, 10 runs (120 to 125 atoms): 168 to 476 s each on 16 vCPUs (AMD EPYC, Intel Xeon).", "r²SCAN+rVV10 relaxation of a molecule in the DFT code, with the learned potential PET-MAD choosing the steps (5 atoms): 22 s on 8 vCPUs (AMD EPYC).", "r²SCAN+rVV10 single point of a molecule in the DFT code, with a search for lower electronic states (5 atoms): 33 s on 8 vCPUs (AMD EPYC).", "search for the step's paths with the learned potential PET-MAD and D3(BJ) (125 atoms): 3,618 s on 16 vCPUs (AMD EPYC).", "first guesses at the step's saddles with the learned potential PET-MAD and D3(BJ) (125 atoms): 314 s on 16 vCPUs (Intel Xeon).", "searches for saddles and their ends with a learned potential, and not DFT, 3 runs (125 atoms): 5 to 150 s each on one shared H100.", "turning groups about their bonds, with no energies: 2 s on 4 vCPUs (Intel Xeon).", "checks of the proposed structures with the learned potential PET-MAD and D3(BJ) (125 atoms): 308 s on 8 vCPUs (Intel Xeon).", "r²SCAN+rVV10 search for saddles and their ends in the DFT code, with the learned potential PET-MAD choosing the steps (125 atoms): 5,904 s on 32 vCPUs (Intel Xeon).", "rev-vdW-DF2 single point of a molecule in the DFT code, with a search for lower electronic states (5 atoms): 16 s on 8 vCPUs (AMD EPYC).", "optB88-vdW single point of a molecule in the DFT code, with a search for lower electronic states (5 atoms): 15 s on 8 vCPUs (AMD EPYC).", "HSE06-D3(BJ) single point of a molecule in the DFT code, with a search for lower electronic states (5 atoms): 23 s on 8 vCPUs (AMD EPYC).", "ωB97M-V single point of a molecule in the DFT code, with a search for lower electronic states (5 atoms): 38 s on 8 vCPUs (AMD EPYC).", "rev-vdW-DF2 single point, with a search for lower electronic states, 3 runs (120 to 125 atoms): 136 to 177 s each on 16 vCPUs (AMD EPYC, Intel Xeon).", "optB88-vdW single point, with a search for lower electronic states, 3 runs (120 to 125 atoms): 66 to 262 s each on 16 vCPUs (AMD EPYC, Intel Xeon).", "HSE06-D3(BJ) single point, with a search for lower electronic states, 3 runs (120 to 125 atoms): 609 to 633 s each on 16 vCPUs (AMD EPYC).", "ωB97M-V single point, with a search for lower electronic states, 3 runs (120 to 125 atoms): 3,159 to 5,133 s each on 16 vCPUs (AMD EPYC, Intel Xeon).", "rev-vdW-DF2 single points on 3 structures in the DFT code, with a search for lower electronic states (125 atoms): 268 s on 16 vCPUs (AMD EPYC).", "optB88-vdW single points on 3 structures in the DFT code, with a search for lower electronic states (125 atoms): 721 s on 16 vCPUs (Intel Xeon).", "HSE06-D3(BJ) single points on 3 structures in the DFT code, with a search for lower electronic states (125 atoms): 4,165 s on 16 vCPUs (Intel Xeon).", "ωB97M-V single points on 3 structures in the DFT code, with a search for lower electronic states (125 atoms): 18,856 s on 16 vCPUs (Intel Xeon).", "r²SCAN+rVV10 force constants by finite differences in the DFT code, 4 runs (120 to 125 atoms): 381 to 1,123 s each on 16 vCPUs (Intel Xeon).", "r²SCAN+rVV10 force constants by finite differences in the DFT code (5 atoms): 143 s on 8 vCPUs (AMD EPYC)."]}